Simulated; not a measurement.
{"formula": "Y2Zn2Al3", "space_group": "Cmcm", "property": "relaxed structure and formation energy", "method": {"name": "r²SCAN", "program": "dft", "known_error": "On alloys and other crystals with few anions or none in our tests, it missed measured formation enthalpies by 0.05 eV per atom and volumes by 1.5% on average. Its competing phases and elements may have used any of our builds. Put on one zero, their energies agreed within 0.13 meV per atom in nine of ten, but about one magnetic run in fifty ended in another state."}, "notes": ["A learned potential took the relaxation's first steps, and DFT finished it. No distortion of lower symmetry was looked for, except any that an order of spins or orbitals brings, so the crystal may be unstable against one.", "The hull is built from a list of measured and predicted phases of these elements, in the same method. Most of those were relaxed by a learned potential and then loosely by DFT, which in a few left the potential's cell as it was.", "In our tests the cohesive energies of 22 transition metals missed by 0.4 eV per atom on average, and a compound carries its elements' errors in proportion.", "The states at the Fermi level are averaged over about 0.1 eV.", "A label such as Y1 counts that element's sites, in the structure's order.", "The formation energy is relative to hcp Y (ferromagnetic in r²SCAN, unlike the real metal; the moments lower that metal by about 40 meV per Y atom), hcp Zn and fcc Al.", "Our list of phases has no other structure of this formula, so none was compared."], "values": {"formation_energy_eV_per_atom": -0.462, "energy_above_hull_meV_per_atom": 51, "cohesive_energy_eV_per_atom": 3.6, "band_gap_eV": 0.0, "states_at_fermi_level_per_eV_per_atom": 0.32, "unenhanced_sommerfeld_coefficient_mJ_per_K2_per_mol_of_atoms": 0.76, "density_g_per_cm3": 4.56, "volume_Å3_per_atom": 20.24, "magnetic_order": "none", "dimensions_of_bonding": 3, "is_polar": false, "nearest_neighbours_Å": {"Al–Al": 2.51, "Zn–Al": 2.52, "Y–Al": 3.1}, "neighbours": {"Y1": "9 Al (4 at 3.11, 4 at 3.24 and 1 at 3.28 Å) and 4 Zn at 3.63 Å", "Y2": "6 Al (4 at 3.10 and 2 at 3.11 Å) and 6 Zn (4 at 3.12 and 2 at 3.18 Å)", "Zn": "4 Al (1 at 2.52, 2 at 2.61 and 1 at 2.78 Å), 1 Zn at 2.59 Å and 5 Y (2 at 3.12, 1 at 3.18 and 2 at 3.63 Å) [2 more Zn at 3.35 Å]", "Al1": "6 Zn (4 at 2.61 and 2 at 2.78 Å) and 3 Y (2 at 3.11 and 1 at 3.28 Å)", "Al2": "2 Al at 2.51 and 2.52 Å, 1 Zn at 2.52 Å and 6 Y (2 at 3.10, 2 at 3.11 and 2 at 3.24 Å)"}, "shortest_distances_of_other_pairs_Å": {"Y–Y": 3.89}, "lowest_mixture_of_other_formulas": [{"formula": "YAl2", "space_group": "Fd-3m", "share_of_atoms": 0.357, "formation_energy_eV_per_atom": -0.581, "structure_is_from": "the Materials Project"}, {"formula": "YZn2Al2", "space_group": "I4/mmm", "share_of_atoms": 0.357, "formation_energy_eV_per_atom": -0.467, "structure_is_by_analogy": true}, {"formula": "Y2Zn3Al", "space_group": "Cm", "share_of_atoms": 0.286, "formation_energy_eV_per_atom": -0.487, "structure_is_by_analogy": true}], "energy_above_that_mixture_meV_per_atom": 51}, "structure": {"cell": {"a": 4.34, "b": 18.795, "c": 6.948}, "sites": [["Y", "4c", 0, 0.0478, 0.25], ["Y", "4c", 0, 0.8409, 0.25], ["Zn", "8f", 0, 0.3136, 0.5637], ["Al", "4c", 0, 0.2222, 0.25], ["Al", "8f", 0, 0.4383, 0.0689]], "relaxed_in": "r²SCAN", "before_relaxation": {"source": "a calculated one from the Alexandria database", "space_group": "Cmcm", "cell": {"a": 4.375, "b": 18.871, "c": 6.959}, "sites": [["Y", "4c", 0, 0.0471, 0.25], ["Y", "4c", 0, 0.8415, 0.25], ["Zn", "8f", 0, 0.3131, 0.5622], ["Al", "4c", 0, 0.2216, 0.25], ["Al", "8f", 0, 0.4384, 0.0683]]}}, "notes_on_the_results": {"notes": ["No lower state came from starting with parallel spins."]}, "run_times": {"relaxation_and_ground_state": ["The learned potential PET-MAD, first guess at the structure, which DFT may not use (14 atoms): 13 s on 4 vCPUs (AMD EPYC).", "r²SCAN single point, 2 runs (14 atoms): 12 s (135 k-points, light settings) and 16 s (36 k-points, spin-polarised) on 4 vCPUs (AMD EPYC).", "r²SCAN single point, 3 runs (14 atoms): from 9 s to 11 s (both of those: 135 k-points, spin-polarised, light settings) on 16 vCPUs (AMD EPYC), summing to 30 s.", "r²SCAN relaxation (14 atoms, 162 k-points, 5 steps): 12 s on 16 vCPUs (AMD EPYC).", "r²SCAN single point with band energies (14 atoms, 162 k-points, bands at 166 k-points): 11 s on 16 vCPUs (AMD EPYC).", "Together these used 17 vCPU-minutes."]}}